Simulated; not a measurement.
{"formula": "Hf3Rh2In3", "space_group": "P-62m", "property": "electron–phonon coupling and superconductivity", "method": {"name": "Harmonic phonons and their coupling to the electrons by linear response in r²SCAN, without spin–orbit coupling, and then the isotropic Eliashberg equations, with an assumed μ* of 0.13, the conventional value (arXiv:cond-mat/9604124), which we take at the phonons' root mean square energy", "program": "dft", "known_error": "In our tests on 39 superconductors it gave 0.3 to 5.5 times the measured transition temperature, and typically 1.3 times, on 20 its λ was typically 1.5 times the value inferred from experiment, and a few metals that hardly superconduct, or don't, got transitions of up to 12 K."}, "notes": ["The mesh of phonons stands for a supercell 13 Å wide. The electrons' smearing of 0.4 eV, with which the phonons were calculated, can hide a weak charge-density wave. For the sums over the Fermi surface, the phonons and their coupling were interpolated onto a much denser mesh.", "A transition temperature of zero means that none was found down to 0.1 K."], "structure": {"cell": {"a": 7.42, "c": 3.287}, "sites": [["Hf", "3f", 0.4227, 0, 0], ["Rh", "2d", "1/3", "2/3", 0.5], ["In", "3g", 0.7675, 0, 0.5]], "relaxed_in": "r²SCAN", "starting_structure": "a calculated one, made by putting other elements into a structure from the Materials Project or the Crystallography Open Database and relaxing it with the learned potential PET-OMat"}, "values": {"electron_phonon_coupling_lambda": 0.32, "lambda_by_the_element_that_moves": {"Hf": 0.14, "Rh": 0.06, "In": 0.11}, "three_lowest_branches_share_of_lambda_percent": 21, "most_strongly_coupled_share_of_the_zone_that_gives_half_of_lambda_percent": 40, "superconducting_temperature_K": 0.0, "superconducting_temperature_at_other_mu_star_K": {"0.10": 0.1, "0.16": 0}, "superconducting_temperature_anisotropic_K": 0.0, "sommerfeld_coefficient_with_phonon_enhancement_mJ_per_K2_per_mol_of_formula_units": 10, "states_of_both_spins_at_fermi_level_per_eV_per_atom": 0.41, "plasma_energy_eV": 3.7, "root_mean_square_fermi_speed_1e6_m_per_s": 0.5, "coupling_weighted_logarithmic_mean_phonon_energy_meV": 12, "coupling_weighted_root_mean_square_phonon_energy_meV": 14, "lambda_times_mean_square_phonon_energy_meV2": 61, "phonon_energy_below_which_half_of_lambda_lies_meV": 12, "highest_phonon_energy_meV": 23}, "ground_state": {"method": "r²SCAN", "program": "dft", "energy_above_hull_meV_per_atom": 0, "magnetic_order": "none"}, "notes_on_the_results": {"notes": ["With an eighth of the points on the mesh for the Fermi surface, λ comes out within 1%. The full mesh's density of states is within 3% of the converged one. The phonons' own mesh wasn't refined."]}, "run_times": {"this_property": ["r²SCAN single point, 2 runs (8 atoms): 12 s (63 k-points) and 40 s (735 k-points) on 4 vCPUs (Intel Xeon).", "r²SCAN relaxation (8 atoms, 275 k-points, 5 steps): 24 s on 4 vCPUs (Intel Xeon).", "r²SCAN DFPT electron–phonon coupling with its ground state, Boltzmann resistivity and Eliashberg equations (8 atoms, 432 k-points, 16-point q-mesh, 5,488-point fine k- and q-mesh): 14 min on 60 vCPUs (Intel Xeon).", "Together these used 14 vCPU-hours."]}}